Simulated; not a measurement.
{"formula": "NbNiGe", "space_group": "Pnma", "property": "Bader charges", "method": {"name": "r²SCAN, with Bader's analysis of the density", "program": "our DFT code", "known_error": "In our tests on over 100 crystals, our DFT code's and VASP's mean charges of an element differed by 0.01 e in the median, and by about 0.3 e at most, in perchlorates, where our DFT code's match a calculation with all the electrons."}, "notes": ["A Bader charge is not an oxidation state: in a salt it's usually smaller, and in an alloy it also counts how the atoms share the space.", "Our own script averages the atoms' charges, and gives any maximum of the density on a bond between two like atoms of a non-metal or metalloid to those atoms.", "Electrons between the atoms, as in an electride, count as an atom's unless the density has a maximum there."], "structure": {"cell": {"a": 6.295, "b": 3.756, "c": 7.173}, "sites": [["Nb", "4c", 0.0168, 0.25, 0.1768], ["Ni", "4c", 0.1592, 0.25, 0.5704], ["Ge", "4c", 0.2826, 0.25, 0.8847]], "relaxed_in": "r²SCAN", "starting_structure": "a calculated one from the Materials Project"}, "values": {"mean_charges_e": {"Nb": 1.12, "Ni": -0.43, "Ge": -0.69}, "mean_basin_volumes_Å3": {"Nb": 14.3, "Ni": 12.5, "Ge": 15.6}}, "ground_state": {"method": "r²SCAN", "program": "our DFT code", "energy_above_hull_meV_per_atom": 0, "magnetic_order": "none"}, "run_times": {"this_property": ["Our DFT code, r²SCAN single point with Bader charges (12 atoms, 540 k-points): 12 s on 16 vCPUs (AMD EPYC)."]}}